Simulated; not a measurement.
{"formula": "Na2BiCl6", "space_group": "C2/m", "property": "relaxed structure and formation energy", "method": {"name": "r²SCAN+rVV10", "program": "dft", "known_error": "On layered crystals in our tests, it missed measured formation enthalpies by 0.08 eV per atom and volumes by 1.9% on average. Its competing phases and elements may have used any of our builds. Put on one zero, their energies agreed within 0.13 meV per atom in nine of ten, but about one magnetic run in fifty ended in another state."}, "notes": ["The values with spin–orbit coupling rest on a further run, with no atom moved and the spins started along c. All the others leave it out. In our tests on four compounds of Pb, formation energies lay 0.12 eV per atom below measured enthalpies on average without the coupling, and 0.03 below with it.", "Without spin–orbit coupling, which lowers free atoms of Tl, Pb, Bi and Po, the cohesive energy is too high.", "A label such as Cl1 counts that element's sites, in the structure's order.", "The formation energy is relative to bcc Na, rhombohedral Bi and Cl₂ molecules.", "Our list of phases has no other structure of this formula, so none was compared.", "Its gap is called direct or indirect in the zone of the magnetic cell, which is twice as large as the crystal's primitive cell and folds its bands.", "r²SCAN+rVV10 can choose the wrong magnetic order, or give one to a crystal that really has none."], "caution": "Some of these results are doubtful; see the notes after them.", "values": {"formation_energy_eV_per_atom": -1.465, "energy_above_hull_meV_per_atom": 60, "cohesive_energy_eV_per_atom": 2.87, "band_gap_eV": 0.27, "gap_is_direct": false, "least_direct_gap_eV": 0.37, "density_g_per_cm3": 3.24, "volume_Å3_per_atom": 26.62, "magnetic_order": "antiferromagnetic", "kind_of_order_is_decided_in_this_method": true, "net_moment_μB_per_formula_unit": 0.0, "formation_energy_with_spin_orbit_eV_per_atom": -1.418, "band_gap_with_spin_orbit_eV": 0.28, "dimensions_of_bonding": 2, "is_polar": false, "nearest_neighbours_Å": {"Bi–Cl": 2.61, "Na–Cl": 2.77}, "neighbours": {"Na": "6 Cl (2 at 2.77, 2 at 2.79 and 2 at 2.81 Å) [NaCl₆ octahedron, angles 81 to 96°]", "Bi": "6 Cl (2 at 2.61 and 4 at 2.62 Å) [BiCl₆ octahedron]", "Cl1": "1 Bi at 2.61 Å and 2 Na at 2.77 Å", "Cl2": "1 Bi at 2.62 Å and 2 Na at 2.79 and 2.81 Å"}, "shortest_distances_of_other_pairs_Å": {"Na–Na": 3.98, "Na–Bi": 3.99}, "lowest_mixture_of_other_formulas": [{"formula": "NaBiCl4", "space_group": "P-1", "share_of_atoms": 0.667, "formation_energy_eV_per_atom": -1.537, "structure_is_from": "our own calculations"}, {"formula": "NaCl", "space_group": "Fm-3m", "share_of_atoms": 0.222, "formation_energy_eV_per_atom": -2.147, "structure_is_from": "the Materials Project"}, {"formula": "Cl2", "space_group": "Cmce", "share_of_atoms": 0.111, "formation_energy_eV_per_atom": -0.207, "structure_is_from": "the Materials Project"}], "energy_above_that_mixture_meV_per_atom": 60}, "structure": {"cell": {"a": 6.915, "b": 11.996, "c": 6.23, "beta": 112}, "sites": [["Na", "4g", 0, 0.3323, 0], ["Bi", "2a", 0, 0, 0], ["Cl", "4i", 0.2329, 0, 0.7532], ["Cl", "8j", 0.2418, 0.1568, 0.2557]], "relaxed_in": "r²SCAN+rVV10", "before_relaxation": {"source": "a calculated one from the Alexandria database", "space_group": "P-1", "cell": {"a": 6.828, "b": 7.114, "c": 7.116, "alpha": 60.01, "beta": 81.57, "gamma": 70.81}, "sites": [["Na", "2i", 0.0011, 0.6664, 0.6665], ["Bi", "1a", 0, 0, 0], ["Cl", "2i", 0.226, 0.2351, 0.0059], ["Cl", "2i", 0.2281, 0.9271, 0.6956], ["Cl", "2i", 0.2286, 0.6166, 0.3134]]}}, "notes_on_the_results": {"notes": ["DFT reaches this structure both by itself and after a learned potential has taken the relaxation's first steps. No distortion of lower symmetry was looked for, except any that an order of spins or orbitals brings, so the crystal may be unstable against one.", "The hull is built from a list of measured and predicted phases of these elements, in the same method. Most of those were relaxed by a learned potential and then loosely by DFT, which in a few left the potential's cell as it was. Unlike the crystal, the competing phases and elements weren't searched for opposed orders of spins that no one atom holds, which could lower some of them.", "The crystal's relaxation began in space group P-1 with 9 atoms in the primitive cell, and ended within 0.03 Å of the higher symmetry of space group C2/m.", "Through its 6 Cl, Na shares edges with 3 Na and 3 Bi. Through its 6 Cl, Bi shares edges with 6 Na.", "The strongest bonds, judged by their lengths, form layers, and the shortest contact between those is Cl–Cl at 3.57 Å.", "Each spin is spread over several atoms or lies between them. The spin density's absolute value adds up to 1.03 μB per formula unit, and the moments within atomic spheres, without their signs, to 0.78. The state that counts as parallel spins has a net moment of 1.00 μB per formula unit.", "Spin–orbit coupling changes the gap by at most a third, and on average narrows the direct gaps by under a third of the least one, so the bands are taken not to be inverted by it.", "In r²SCAN+rVV10, a gap as narrow as this crystal's is often half the real one, or less.", "By the formula's charges, its Bi has a partly filled s shell, so in the real crystal those ions may split into two valences, and have no moments. In our tests the lowest forms of BaBiO₃, SrBiO₃ and BiO₂ had two Bi sites and no moments."]}, "run_times": {"relaxation_and_ground_state": ["The learned potential PET-MAD, first guess at the structure, which DFT may not use (9 atoms): 12 s on 4 vCPUs (AMD EPYC).", "r²SCAN+rVV10 single point, 12 runs: from 9 s (9 atoms, 48 k-points, spin-polarised) to 20 s (18 atoms, 75 k-points, spin-polarised, light settings) on 16 vCPUs (Intel Xeon), summing to 2.4 min.", "r²SCAN+rVV10 relaxation, 6 runs (9 atoms): from 6 s (48 k-points, spin-polarised, 2 steps) to 56 s (392 k-points, spin-polarised, 2 steps) on 16 vCPUs (Intel Xeon), summing to 3.1 min.", "r²SCAN+rVV10 single point, 10 runs (spin-polarised, light settings): from 20 s (9 atoms, 64 k-points) to 59 s (18 atoms, 32 k-points) on 4 vCPUs (Intel Xeon), summing to 7.3 min.", "r²SCAN+rVV10 single point, 6 runs (18 atoms, spin-polarised): from 64 s to 5.6 min (both of those: 224 k-points) on 16 vCPUs (Intel Xeon), summing to 15 min.", "r²SCAN+rVV10 relaxation (18 atoms, 196 k-points, spin-polarised, 5 steps): 2.6 min on 16 vCPUs (Intel Xeon).", "r²SCAN+rVV10 single point with band energies, 4 runs (18 atoms, spin-polarised): from 17 s (32 k-points, bands at 15 k-points) to 76 s (196 k-points, bands at 133 k-points) on 16 vCPUs (Intel Xeon), summing to 3.7 min.", "r²SCAN+rVV10+SOC single point with band energies, 2 runs (18 atoms, 32 k-points): 6.2 min (bands at 15 k-points) and 30 min (with a search for the band edges over many further k-points) on 16 vCPUs (Intel Xeon).", "Together these used 17 vCPU-hours."]}}